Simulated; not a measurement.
{"title": "HF breaking the last Si–O back bond of (*O)SiF₃, with MeOH as the proton's relay, on α-quartz SiO₂(0001) with 9.7 geminal silanols per nm² (after 1 HF)", "sort": "cleavage of the last back bond", "process": "chemical etching, by neutral molecules or atoms in a vacuum, with no ions, light or solvent", "equation": "(*O)SiF₃ + HF(g) + MeOH(g) → *OH + CH₃OH(g) + SiF₄(g)", "notation": "A star marks an atom that is bound to the rest of the solid, a dot a dangling bond, and (g) one molecule or atom in the gas.", "surface": "α-quartz SiO₂(0001) with 9.7 geminal silanols per nm². On the reacting Si atom, F and F took the place of OH and OH. The surface had already been through (*O)₂SiF₂ + HF(g) → (*O)SiF₃ + *OH. Each earlier step gave the lowest such product that a search found, whatever its barrier.", "molecules": ["HF, hydrogen fluoride", "MeOH, methanol"], "series": [{"series": "A molecule breaks one of a surface atom's bonds (the etchant: HF; the surface: α-quartz SiO₂(0001) with 9.7 geminal silanols per nm²; the site: 1; the bond: to *O (a back bond); the atom's end groups: F₃; the atom's bonds to the solid: 1; the earlier steps: 1 × HF)", "what_changes": "the proton's relay", "here": "MeOH"}, {"series": "A molecule breaks one of a surface atom's bonds (the etchant: HF; the proton's relay: MeOH; the surface: α-quartz SiO₂(0001) with 9.7 geminal silanols per nm²; the site: 1; the atom's end groups at first: F₂; the kind of bond: one to the solid; the earlier steps' gas: HF)", "what_changes": "the number of earlier steps on that atom", "here": "1, (*O)SiF₃, bond to *O (a back bond)"}], "method": {"slab": "The slab was cut from the bulk crystal, with five planes of Si. Its lowest layers are held at the bulk's places, and their cut bonds are capped with OH. Its top was annealed with the learned potential PET-MAD-S 1.6, and r²SCAN+rVV10 then chose among several forms. For this record DFT relaxed all but the 56 held atoms of the slab's 147 (Si₃₅H₂₇O₈₂F₃), in a periodic cell of 12.88 by 12.88 Å at 120° (1.44 nm²) that is 27.5 Å high. The cell's sides and the held atoms' places were set beforehand, with our DFT code, another plane-wave PAW code.", "dft": "Plane-wave PAW DFT in VASP 6.6.1, with a cutoff of 500 eV, the Γ point alone, Gaussian smearing of 0.01 eV and a dipole correction. Each gas is one molecule in a box, at the same cutoff. The PAW datasets are VASP's C_GW_new, F_GW_new, H_GW, O_GW_new and Si, whose projectors are applied in real space on slabs. Structures were converged on r²SCAN+rVV10's own forces, to 0.03 eV/Å unless a doubt says otherwise, by our optimiser, in which a learned potential only chooses the next point. Each energy is then a single point from a fresh start, with its total moment held at a whole number. Where a closed shell on a slab had orbitals that polarise easily, or a narrow gap, a start with opposed moments was tried too, and a triplet if that won, if the gap was narrow or, in r²SCAN+rVV10, if one atom had filled and empty levels close together. A molecule with a small gap was tried at other total moments. Other methods began from r²SCAN+rVV10's moments, and on a slab kept an open shell's total. The lowest state is given, and that search can miss a lower one. The values in HSE06-D3(BJ), rev-vdW-DF2 and RPBE are such single points on r²SCAN+rVV10's structures, and not those methods' own minima or saddles. RPBE has no dispersion term, so can put a state that dispersion binds, as it does a large adsorbed molecule, far too high. Short launches in RPBE start each run, seed its spins, and print the charges of r²SCAN+rVV10's orbitals, which they then hold still. Their energies and forces, of which VASP can warn, aren't used. HSE06's exact exchange is on VASP's coarser grid (PRECFOCK = Fast), which by an estimate puts about 1% of such cases off by 0.02 to 0.05 eV, or over 10% of a small value.", "search": "Paths were searched with the potential PET-MAD (PET-MAD-S 1.6, learned from r²SCAN without spin), with D3(BJ) added. From 1 choice of reacting atoms it relaxed 163 poses with the bonds half made, tried to climb from 19 of them to saddles, and drove the bonds from 42 other starts, and found 16 paths, repeats included. 8 of the lowest paths were then tried in DFT. The record gives one that runs downhill from the gas if there is one, and otherwise the lowest, preferring those without side reactions. Each saddle has a negative curvature in DFT, and was followed down on both sides. A lower path, or another reaction altogether, may exist. Any barrier between the gas and the path's start wasn't searched for in DFT. Beside those counts, a second search from 32 new starts, with another learned potential, offered DFT two further paths. The path that is given came from it. The lowest product was also sought by a second search, from new starts. Adsorbed forms were then sought again, by 236 relaxations on PET-MAD, this time also keeping those in which a proton passes to a base. DFT relaxed none of the new forms.", "clusters": "A value “on a cluster” is the slab's in HSE06-D3(BJ), plus the named method's less HSE06-D3(BJ)'s on CH12F4O3Si3, which is cut from each structure around the reacting atoms, with H on its 6 cut bonds. A gas is its own cluster. Those runs are PySCF's, all-electron and scalar-relativistic (X2C), with density fitting and no counterpoise correction. The functionals are in x2c-TZVPPall with added diffuse functions, and the VV10 and rVV10 terms are evaluated on densities that were converged without them. CCSD(T) is on restricted Hartree–Fock orbitals in x2c-TZVPPall, with a frozen core, and without the empty natural orbitals that MP2 and HSE06 hardly fill. MP2 adds those orbitals and the step to x2c-QZVPPall with diffuse functions, without extrapolating. Whatever the cluster leaves out, such as most of a molecule's binding by dispersion, stays the hybrid's. As a test of the cut, the change from r²SCAN+rVV10 to HSE06-D3(BJ) in the barrier differs by 0.08 eV between cluster and slab, or 8% of that value. In six steps of deposition, ωB97M-V's values on a cluster lay a mean 0.07 eV (6%) from its values on the whole slab in our DFT code, mostly binding more, and 0.19 eV (25%) for one adsorption.", "zero_point_terms": "They are harmonic, from the vibrations of 14 atoms at and around the reacting bonds, with all the others held. DFT's are from central differences of 0.03 Å, which soften the turning of an X–H, so that a free H₂'s or HF's reads up to about 200i cm⁻¹. "}, "known_errors": ["Where 17 saddles from the same search were set against experiments, mostly for small molecules on silicon and metals, r²SCAN+rVV10's energy from the gas was off by 0.38 eV on average (70% of their mean size), and too low in 16. Against seven measured activation energies of eliminations from silanes, halodisilanes and germanes in the gas, r²SCAN+rVV10 with zero-point terms was off by 0.18 eV on average (8%), and missed our mark on the changes between like reactions (0.28 eV off, or about 100% of their mean size). On those molecules ωB97M-V (7%) and CCSD(T) (5%) met our marks. The highest step of one atom's removal didn't predict the measured activation energies of eight whole etches of Si and SiO₂, and missed our mark. Three of those, all by halogens or their atoms, had a stage for which no path to a stable product was found, and the other five were off by 0.8 eV on average (about 80%). These checks, and any counts of repeated searches, are from calculations in our DFT code, another code. The quickest 26 of 28 steps that were searched afresh in both codes had the same sort of outcome, though in one a search found only a part of the path. Their r²SCAN+rVV10 barriers and other energies differed by a mean 0.018 eV (under 2%), and by at most 0.05 eV but for two reaction energies (0.13 and 0.28 eV), whose searches probably found different products. The other 2 weren't compared.", "In a random 44 steps with a whole barrier, a harder search from another seed moved that by a mean 0.04 eV (3%), and lowered no highest saddle by over 0.05 eV, but in two it found only a barrier 0.3 or 0.5 eV (5 or 48%) higher. Of eight with a partial or stray path, it lowered one by 1.05 eV (75% of those barriers' mean). Of 11 with no barrier, it gave a saddle in one. ", "Energies are electronic ones, extrapolated to no smearing, with no zero-point, thermal or entropy terms and no spin–orbit coupling. They hold for this slab and coverage, and the slab's size wasn't varied for this case.", "A lower adsorbed form may still lie nearby. ", "A surface that earlier steps prepared may not be in its lowest form. "], "reacting_bonds": {"mechanism_searched": "The reacting Si atom gains F, and the O atom from which it parts gains H. The proton goes by way of MeOH, which takes it and gives up one of its own.", "site_and_mechanism": "by a relay", "bonds_to_form": ["Si85–F148", "O151–H149", "O78–H155"], "bonds_to_break": ["F148–H149", "O151–H155", "Si85–O78"]}, "outcome": "4 saddles were found on the path. The step's largest rise is from the adsorbed complex to the products apart.", "values": [{"quantity": "barrier", "definition": "The energy of saddle 3 less that of the adsorbed complex. It's the path's largest rise from a minimum to a later saddle. The path itself starts 0.21 eV above the latter, and no barrier between those two was calculated.", "eV": {"r²SCAN+rVV10": 1.02, "CCSD(T) on a cluster": 1.35, "HSE06-D3(BJ)": 1.32, "rev-vdW-DF2": 1.21, "RPBE": 2.09, "ωB97M-V on a cluster": 1.24}}, {"quantity": "saddle's energy from the gas", "definition": "The energy of saddle 3 less that of the reactants apart. It's negative where the saddle lies below the gas's level.", "eV": {"r²SCAN+rVV10": -0.39, "CCSD(T) on a cluster": 0.11, "HSE06-D3(BJ)": 0.02, "rev-vdW-DF2": -0.13, "RPBE": 1.33, "ωB97M-V on a cluster": -0.03}}, {"quantity": "reverse barrier", "definition": "The energy of saddle 3 less that of the path's end. It's the largest such rise on the way back from the path's end.", "eV": {"r²SCAN+rVV10": 0.57, "CCSD(T) on a cluster": 0.87, "HSE06-D3(BJ)": 0.77, "rev-vdW-DF2": 0.71, "RPBE": 1.74, "ωB97M-V on a cluster": 0.73}}, {"quantity": "largest rise", "definition": "Each method's own largest rise from one state to a later one, between the reactants and the products, among the states that it calculated. In r²SCAN+rVV10 it's from the adsorbed complex to the products apart.", "eV": {"r²SCAN+rVV10": 1.21, "CCSD(T) on a cluster": 1.35, "HSE06-D3(BJ)": 1.32, "rev-vdW-DF2": 1.21, "RPBE": 2.09, "ωB97M-V on a cluster": 1.24}}, {"quantity": "adsorption energy", "definition": "The energy of the adsorbed complex less that of the reactants apart. It's negative where the gas binds, before it reacts. Only places near the reacting sites were searched.", "eV": {"r²SCAN+rVV10": -1.41, "CCSD(T) on a cluster": -1.24, "HSE06-D3(BJ)": -1.31, "rev-vdW-DF2": -1.35, "RPBE": -0.76, "ωB97M-V on a cluster": -1.27}}, {"quantity": "reaction energy", "definition": "The energy of the products apart less that of the reactants apart. It's negative where the step releases energy. The surface after was relaxed from this path's end, and may not be in its lowest form.", "eV": {"r²SCAN+rVV10": -0.2, "CCSD(T) on a cluster": -0.24, "HSE06-D3(BJ)": -0.23, "rev-vdW-DF2": -0.33, "RPBE": -1.08, "ωB97M-V on a cluster": -0.19}}, {"quantity": "reaction energy before anything leaves", "definition": "The energy of the path's end less that of the reactants apart.", "eV": {"r²SCAN+rVV10": -0.96, "CCSD(T) on a cluster": -0.76, "HSE06-D3(BJ)": -0.75, "rev-vdW-DF2": -0.84, "RPBE": -0.42, "ωB97M-V on a cluster": -0.77}}, {"quantity": "desorption energy of what leaves", "definition": "The energy of the products apart less that of the path's end. It includes the surface's relaxation afterwards, and no barrier to it was searched for.", "eV": {"r²SCAN+rVV10": 0.76, "CCSD(T) on a cluster": 0.52, "HSE06-D3(BJ)": 0.52, "rev-vdW-DF2": 0.51, "RPBE": -0.66, "ωB97M-V on a cluster": 0.58}}], "notes": ["Where two minima follow each other on the path, the saddle between them wasn't located. They can differ in conformation or in bonding.", "A separate search over sites and conformers found no product of this equation alone that lies more than 0.05 eV below this path's."], "states": {"about": "All of these are r²SCAN+rVV10's, unless a key names another method. An atom's number is its place in the cell, and a bonded neighbour is any atom within about 1.3 times the sum of the covalent radii, which at a saddle can be a mere contact. Energies count from the surface before the step, with any arriving gas far away. An imaginary wavenumber is from DFT's curvature along a direction that the optimiser's model gave, so its size is roughly a lower limit. Stiff vibrations are the harmonic ones above 1300 cm⁻¹, of the atoms around the reacting bonds alone. A slab's gap and edges are those of the whole thin slab at its k-points, surface states and underside included, so they aren't the material's own. Where a molecule has no bound empty level, its LUMO is a state of its box. The dipole is the whole cell's, and is positive where its positive end is on top. Bader's charges are from VASP's smooth valence density, in basins that critic2 found, and in tests lay up to 0.23 e from those of our DFT code (about 6% of Si's, and 10% of H's). ", "in_order": [{"state": "the surface before the step", "is": "a minimum", "lengths_Å": {"Si85–O78": 1.58}, "bonded_neighbours_Å": {"O78": "Si85 1.58, Si66 1.62", "Si85": "F145 1.57, F146 1.58, F144 1.60, O78 1.58"}, "bader_charges_e": {"O78": -1.63, "Si85": 3.28}, "gap_eV": {"r²SCAN+rVV10": 6.26, "HSE06-D3(BJ)": 7.45}, "band_edges_from_the_vacuum_eV": {"r²SCAN+rVV10": {"highest_filled": -8.18, "lowest_empty": -1.93}, "HSE06-D3(BJ)": {"highest_filled": -9.12, "lowest_empty": -1.67}}, "dipole_e_Å": -0.07, "angles_deg": {"Si85–O78–Si66": 161}}, {"state": "the first arriving gas", "is": "a molecule of HF", "lengths_Å": {"F148–H149": 0.92}, "stiff_vibrations_per_cm": [4055], "bonded_neighbours_Å": {"F148": "H149 0.92", "H149": "F148 0.92"}, "bader_charges_e": {"F148": -0.77, "H149": 0.77}, "homo_lumo_gap_eV": {"r²SCAN+rVV10": 9.72, "HSE06-D3(BJ)": 10.73}}, {"state": "the second arriving gas", "is": "a molecule of CH₄O", "lengths_Å": {"O151–H155": 0.96}, "stiff_vibrations_per_cm": [1369, 1464, 1487, 1501, 2985, 3039, 3116, 3801], "bonded_neighbours_Å": {"O151": "H155 0.96, C150 1.42", "H155": "O151 0.96"}, "bader_charges_e": {"O151": -1.17, "H155": 0.61}, "homo_lumo_gap_eV": {"r²SCAN+rVV10": 6.37, "HSE06-D3(BJ)": 7.04}}, {"state": "the adsorbed complex", "is": "a minimum off the path, the lowest that was found with the gas whole, which may lie at another site", "energy_eV": -1.41, "lengths_Å": {"O151–H149": 1.4, "F148–H149": 1.01, "O151–H155": 0.98, "F148–H138": 1.6, "H155–O136": 1.77}, "bonded_neighbours_Å": {"O136": "H142 0.99, Si90 1.62", "H138": "O132 0.99", "F148": "H149 1.01", "H149": "F148 1.01", "O151": "H155 0.98, C150 1.44", "H155": "O151 0.98"}, "bader_charges_e": {"O136": -1.53, "H138": 0.73, "F148": -0.81, "H149": 0.75, "O151": -1.22, "H155": 0.69, "sum over the atoms from the gas": 0.0}, "gap_eV": {"r²SCAN+rVV10": 5.96, "HSE06-D3(BJ)": 7.15}, "dipole_e_Å": 0.0}, {"state": "the path's start", "is": "a minimum", "energy_eV": -1.2, "lengths_Å": {"Si85–F148": 3.94, "O151–H149": 1.32, "O78–H155": 4.04, "F148–H149": 1.06, "O151–H155": 0.99, "Si85–O78": 1.59}}, {"state": "saddle 1", "is": "a saddle", "energy_eV": -0.8, "lengths_Å": {"Si85–F148": 1.98, "O151–H149": 1.14, "O78–H155": 4.01, "F148–H149": 1.2, "O151–H155": 1.01, "Si85–O78": 1.61}, "angles_deg": {"H149–F148–Si85": 125, "O78–Si85–F148": 86, "F148–H149–O151": 171, "H155–O151–H149": 100, "O151–H155–O78": 95, "Si85–O78–H155": 78}, "bonded_neighbours_Å": {"O78": "Si66 1.61, Si85 1.61", "Si85": "F146 1.59, F145 1.61, F144 1.62, F148 1.98, O78 1.61", "F148": "H149 1.20, Si85 1.98", "H149": "O151 1.14, F148 1.20", "O151": "H155 1.01, H149 1.14, C150 1.45", "H155": "O151 1.01"}, "bader_charges_e": {"O78": -1.62, "Si85": 3.3, "F148": -0.81, "H149": 0.7, "O151": -1.21, "H155": 0.68}, "gap_eV": {"r²SCAN+rVV10": 6.28, "HSE06-D3(BJ)": 7.43}, "dipole_e_Å": 0.61}, {"state": "intermediate 1", "is": "a minimum", "energy_eV": -0.81, "lengths_Å": {"Si85–F148": 1.82, "O151–H149": 1.05, "O78–H155": 3.9, "F148–H149": 1.36, "O151–H155": 1.04, "Si85–O78": 1.63}}, {"state": "saddle 2", "is": "a saddle", "energy_eV": -0.71, "lengths_Å": {"Si85–F148": 1.82, "O151–H149": 1.02, "O78–H155": 3.47, "F148–H149": 1.46, "O151–H155": 1.05, "Si85–O78": 1.67}, "angles_deg": {"H149–F148–Si85": 112, "O78–Si85–F148": 86, "F148–H149–O151": 172, "H155–O151–H149": 107, "O151–H155–O78": 97, "Si85–O78–H155": 86}, "bonded_neighbours_Å": {"O78": "Si66 1.59, Si85 1.67", "Si85": "F146 1.61, F145 1.62, F144 1.64, F148 1.82, O78 1.67", "F148": "Si85 1.82", "H149": "O151 1.02", "O151": "H149 1.02, H155 1.05, C150 1.46", "H155": "O151 1.05"}, "bader_charges_e": {"O78": -1.62, "Si85": 3.3, "F148": -0.83, "H149": 0.71, "O151": -1.23, "H155": 0.69}, "gap_eV": {"r²SCAN+rVV10": 6.26, "HSE06-D3(BJ)": 7.45}, "dipole_e_Å": 0.45}, {"state": "intermediate 2", "is": "a minimum", "energy_eV": -0.81, "lengths_Å": {"Si85–F148": 1.76, "O151–H149": 1.0, "O78–H155": 3.49, "F148–H149": 1.61, "O151–H155": 1.06, "Si85–O78": 1.7}, "other_bonds_since_the_reactants": "O77–Si85 formed"}, {"state": "intermediate 3", "is": "a minimum", "energy_eV": -0.8, "lengths_Å": {"Si85–F148": 1.71, "O151–H149": 1.03, "O78–H155": 3.35, "F148–H149": 2.36, "O151–H155": 1.02, "Si85–O78": 1.7}, "other_bonds_since_the_reactants": "O77–Si85 formed"}, {"state": "saddle 3", "is": "a saddle", "energy_eV": -0.39, "lengths_Å": {"Si85–F148": 1.66, "O151–H149": 0.99, "O78–H155": 1.35, "F148–H149": 2.65, "O151–H155": 1.14, "Si85–O78": 1.86}, "angles_deg": {"H149–F148–Si85": 73, "O78–Si85–F148": 86, "F148–H149–O151": 87, "H155–O151–H149": 95, "O151–H155–O78": 155, "Si85–O78–H155": 98}, "imaginary_wavenumber_per_cm": 540, "bonded_neighbours_Å": {"O78": "Si66 1.64, Si85 1.86", "Si85": "F145 1.63, F146 1.65, F148 1.66, F144 1.72, O78 1.86, O77 1.92", "F148": "Si85 1.66", "H149": "O151 0.99", "O151": "H149 0.99, H155 1.14, C150 1.46", "H155": "O151 1.14"}, "bader_charges_e": {"O78": -1.55, "Si85": 3.31, "F148": -0.85, "H149": 0.71, "O151": -1.23, "H155": 0.66}, "gap_eV": {"r²SCAN+rVV10": 6.21, "HSE06-D3(BJ)": 7.41}, "dipole_e_Å": 0.1, "other_bonds_since_the_reactants": "O77–Si85 formed"}, {"state": "intermediate 4", "is": "a minimum", "energy_eV": -0.66, "lengths_Å": {"Si85–F148": 1.63, "O151–H149": 0.97, "O78–H155": 0.99, "F148–H149": 2.65, "O151–H155": 1.83, "Si85–O78": 2.32}, "other_bonds_since_the_reactants": "O77–Si85 formed"}, {"state": "saddle 4", "is": "a saddle", "energy_eV": -0.5, "lengths_Å": {"Si85–F148": 1.59, "O151–H149": 0.96, "O78–H155": 0.98, "F148–H149": 2.75, "O151–H155": 1.9, "Si85–O78": 2.79}, "angles_deg": {"H149–F148–Si85": 81, "O78–Si85–F148": 69, "F148–H149–O151": 93, "H155–O151–H149": 92, "O151–H155–O78": 156, "Si85–O78–H155": 84}, "bonded_neighbours_Å": {"O78": "H155 0.98, Si66 1.63", "Si85": "F146 1.56, F145 1.57, F148 1.59, F144 1.61", "F148": "Si85 1.59", "H149": "O151 0.96", "O151": "H149 0.96, C150 1.43", "H155": "O78 0.98"}, "bader_charges_e": {"O78": -1.48, "Si85": 3.29, "F148": -0.84, "H149": 0.68, "O151": -1.24, "H155": 0.67}, "gap_eV": {"r²SCAN+rVV10": 5.93, "HSE06-D3(BJ)": 7.11}, "dipole_e_Å": 0.22}, {"state": "the path's end", "is": "a minimum", "energy_eV": -0.96, "lengths_Å": {"Si85–F148": 1.58, "O151–H149": 0.97, "O78–H155": 0.97, "F148–H149": 3.54, "O151–H155": 1.91, "Si85–O78": 3.77}, "bonded_neighbours_Å": {"O78": "H155 0.97, Si66 1.63", "Si85": "F145 1.56, F146 1.56, F144 1.57, F148 1.58", "F148": "Si85 1.58", "H149": "O151 0.97", "O151": "H149 0.97, C150 1.43", "H155": "O78 0.97"}, "bader_charges_e": {"O78": -1.48, "Si85": 3.29, "F148": -0.84, "H149": 0.65, "O151": -1.22, "H155": 0.69}, "gap_eV": {"r²SCAN+rVV10": 6.13, "HSE06-D3(BJ)": 7.31}, "dipole_e_Å": 0.29}, {"state": "the surface after the step", "is": "a minimum", "lengths_Å": {"O78–H155": 0.98}, "stiff_vibrations_per_cm": [3424], "bonded_neighbours_Å": {"O78": "H155 0.98, Si66 1.63", "H155": "O78 0.98"}, "bader_charges_e": {"O78": -1.5, "H155": 0.7}, "gap_eV": {"r²SCAN+rVV10": 6.23, "HSE06-D3(BJ)": 7.41}, "band_edges_from_the_vacuum_eV": {"r²SCAN+rVV10": {"highest_filled": -8.12, "lowest_empty": -1.89}, "HSE06-D3(BJ)": {"highest_filled": -9.06, "lowest_empty": -1.65}}, "dipole_e_Å": -0.03}, {"state": "the first leaving gas", "is": "a molecule of CH₄O", "lengths_Å": {"O151–H149": 0.96}, "stiff_vibrations_per_cm": [1365, 1462, 1486, 1498, 2979, 3033, 3107, 3794], "bonded_neighbours_Å": {"H149": "O151 0.96", "O151": "H149 0.96, C150 1.42"}, "bader_charges_e": {"H149": 0.61, "O151": -1.17}, "homo_lumo_gap_eV": {"r²SCAN+rVV10": 6.38, "HSE06-D3(BJ)": 7.04}}, {"state": "the second leaving gas", "is": "a molecule of SiF₄", "lengths_Å": {"Si85–F148": 1.56}, "bonded_neighbours_Å": {"Si85": "F146 1.56, F145 1.56, F144 1.56, F148 1.56", "F148": "Si85 1.56"}, "bader_charges_e": {"Si85": 3.3, "F148": -0.82}, "homo_lumo_gap_eV": {"r²SCAN+rVV10": 10.5, "HSE06-D3(BJ)": 11.51}}]}, "structures": {"about": "Positions in Å of the reacting groups and the atoms that hold them, with the vacuum along +z. The minima and saddles are r²SCAN+rVV10's. The slab is periodic in its plane, so two bonded atoms may be printed a cell apart.", "the path's start": "Si66 4.11 0.95 12.51; O77 1.25 -0.75 13.03; O78 3.78 -0.03 13.76; Si85 2.99 -0.88 14.85; F144 4.03 -0.99 16.07; F145 2.79 -2.39 14.46; F146 1.75 -0.23 15.54; F148 3.65 2.38 16.95; H149 4.46 1.83 17.34; C150 6.35 2.12 18.57; O151 5.60 1.26 17.69; H152 7.33 1.67 18.77; H153 6.48 3.11 18.13; H154 5.79 2.20 19.50; H155 6.09 1.18 16.84", "saddle 1": "Si66 4.13 0.87 12.53; O77 1.20 -0.69 12.91; O78 3.86 -0.10 13.79; Si85 3.18 -0.78 15.09; F144 4.15 -1.40 16.23; F145 2.80 -2.23 14.51; F146 1.73 -0.29 15.55; F148 3.70 0.87 16.05; H149 4.59 0.94 16.85; C150 5.43 2.23 18.37; O151 5.54 1.09 17.47; H152 6.37 2.33 18.90; H153 5.21 3.13 17.80; H154 4.62 2.00 19.06; H155 6.20 1.28 16.73", "saddle 2": "Si66 4.07 0.80 12.52; O77 1.19 -0.69 13.12; O78 3.74 -0.16 13.75; Si85 2.87 -1.02 14.89; F144 4.03 -1.37 16.00; F145 2.96 -2.43 14.08; F146 1.51 -1.41 15.63; F148 2.64 0.57 15.74; H149 3.76 0.87 16.63; C150 4.34 2.36 17.95; O151 4.60 1.17 17.15; H152 5.29 2.84 18.13; H153 3.67 3.03 17.41; H154 3.89 2.03 18.88; H155 5.37 1.29 16.45", "saddle 3": "Si66 4.11 0.88 12.63; O77 1.11 -0.92 13.46; O78 3.55 0.18 14.00; Si85 2.47 -1.12 14.80; F144 3.71 -1.32 15.97; F145 3.11 -2.25 13.82; F146 1.54 -2.21 15.60; F148 1.74 0.15 15.58; H149 4.27 0.09 16.41; C150 3.69 1.84 17.20; O151 4.31 1.05 16.14; H152 4.29 1.67 18.10; H153 3.75 2.88 16.91; H154 2.66 1.52 17.34; H155 3.84 0.88 15.11", "saddle 4": "Si66 4.22 1.00 12.53; O77 1.15 -0.83 13.26; O78 3.95 0.13 13.88; Si85 2.24 -1.52 15.34; F144 3.50 -1.62 16.35; F145 2.81 -2.38 14.16; F146 1.07 -2.29 16.04; F148 1.87 0.01 15.54; H149 4.33 0.00 16.76; C150 4.03 1.72 17.62; O151 4.51 0.92 16.53; H152 4.45 1.36 18.56; H153 4.37 2.74 17.44; H154 2.94 1.70 17.67; H155 4.02 0.63 14.72", "the path's end": "Si66 4.21 0.98 12.49; O77 1.31 -0.82 13.04; O78 4.01 -0.05 13.75; Si85 1.80 -1.36 16.51; F144 2.30 -1.20 17.99; F145 2.90 -1.99 15.61; F146 0.54 -2.29 16.54; F148 1.37 0.05 15.95; H149 4.84 -0.26 16.55; C150 4.16 1.29 17.57; O151 4.12 0.38 16.46; H152 5.12 1.82 17.60; H153 3.37 2.02 17.41; H154 3.98 0.76 18.51; H155 3.71 0.31 14.60"}, "run_times": ["search for the lowest product with the learned potential PET-MAD and D3(BJ), 3 runs (147 to 155 atoms): 570 to 991 s each on 16 vCPUs (AMD EPYC).", "relaxations with the learned potential PET-MAD and D3(BJ) (147 atoms): 961 s on 8 vCPUs (AMD EPYC).", "search for the step's paths with the learned potential PET-MAD and D3(BJ) (155 atoms): 21,289 s on 16 vCPUs (AMD EPYC).", "starts for a second search with the learned potential PET-MAD and D3(BJ) (155 atoms): 459 s on 8 vCPUs (Intel Xeon).", "searches for saddles and their ends with a learned potential, and not DFT (155 atoms): 193 s on one shared H100.", "single points on a second search's paths with the learned potential PET-MAD and D3(BJ) (155 atoms): 319 s on 4 vCPUs (AMD EPYC).", "first guesses at the step's saddles with the learned potential PET-MAD and D3(BJ) (149 atoms): 693 s on 16 vCPUs (AMD EPYC).", "relaxations with a learned potential, and not DFT (144 atoms): 44 s on one shared H100.", "checks of the proposed structures with the learned potential PET-MAD and D3(BJ) (149 atoms): 78 s on 8 vCPUs (AMD EPYC).", "search for adsorbed complexes with the learned potential PET-MAD and D3(BJ), 2 runs (155 atoms): 1,025 to 1,415 s each on 16 vCPUs (AMD EPYC, Intel Xeon).", "single points of a molecule or a capped cluster in HSE06-D3(BJ), ωB97M-V, r²SCAN+rVV10, in a triple-zeta basis, in PySCF, 6 runs (2 to 15 atoms): 10 to 98 s each on 8 vCPUs (AMD EPYC, Intel Xeon).", "CCSD(T) of a molecule or a capped cluster in a triple-zeta basis, with MP2 in a quadruple-zeta one, in PySCF (15 atoms): 386 s on 16 vCPUs (Intel Xeon).", "CCSD(T) of a molecule or a capped cluster in a triple-zeta basis, with MP2 in a quadruple-zeta one, in PySCF, 5 runs (2 to 12 atoms): 10 to 44 s each on 8 vCPUs (AMD EPYC, Intel Xeon).", "single points of a molecule or a capped cluster in HSE06-D3(BJ), ωB97M-V, r²SCAN+rVV10, in a triple-zeta basis, in PySCF, 6 runs (23 atoms): 140 to 198 s each on 16 vCPUs (AMD EPYC, Intel Xeon).", "CCSD(T) of a molecule or a capped cluster in a triple-zeta basis, with MP2 in a quadruple-zeta one, in PySCF, in which at least one calculation stopped for want of memory, 6 runs (23 atoms): 63 to 125 s each on 16 vCPUs (AMD EPYC, Intel Xeon).", "CCSD(T) of a molecule or a capped cluster in a triple-zeta basis, with MP2 in a quadruple-zeta one, in PySCF, 6 runs (23 atoms): 1,574 to 1,936 s each on 32 vCPUs (AMD EPYC, Intel Xeon)."]}